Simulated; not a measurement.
{"formula": "K2Cr2HAsO10", "space_group": "P3_221", "property": "phonon spectrum", "method": {"name": "harmonic phonons by finite displacements in r²SCAN", "program": "Our DFT code for the forces and phonopy 4.13 for the interpolation, with our own scripts for the force constants and sums", "known_error": "In our tests of r²SCAN, 11 of 136 crystals with a measured structure had an imaginary mode, and in 7 crystals whose lowest mode was at 20i to 73i cm⁻¹, VASP's lay within 9 cm⁻¹ of it."}, "notes": ["The force constants are from frozen waves at 4 distinct wavevectors, on a superlattice that is at least 15 Å across.", "The LO–TO splitting is from Born charges and ε∞ found by perturbation theory in our DFT code with r²SCAN.", "The zone's boundary is listed only where a wave doubles the cell.", "The dispersion's lines are in the reciprocal axes of the conventional cell, and run from Γ up to the wave that doubles the primitive cell. A point with * is interpolated, which is least sure for the lowest branches, and can make a real mode imaginary. At ζ = 0 the longitudinal modes have their shift for that direction. Only the lowest and the highest modes are listed, and … stands for the rest.", "A negative frequency is an imaginary one.", "The remaining notes are on the crystal's structure and ground state.", "In a chromate or an alkali metal's vanadate, the gap in r²SCAN can be too wide, as four were by 15 to 23% in our tests."], "caution": "Some of these results are doubtful; see the notes after them.", "structure": {"cell": {"a": 7.653, "c": 14.347}, "sites": [["K", "3a", 0.4463, 0, "2/3"], ["K", "3b", 0.3578, 0, "1/6"], ["Cr", "6c", 0.0122, 0.4308, 0.5933], ["H", "3a", 0.062, 0, "2/3"], ["As", "3b", 0.8698, 0, "1/6"], ["O", "6c", 0.0482, 0.9591, 0.5853], ["O", "6c", 0.0958, 0.5895, 0.1513], ["O", "6c", 0.1407, 0.6109, 0.6647], ["O", "6c", 0.149, 0.3859, 0.0169], ["O", "6c", 0.1844, 0.3663, 0.5356]], "relaxed_in": "r²SCAN", "starting_structure": "a calculated one from the Materials Project"}, "values": {"has_imaginary_modes": true, "most_imaginary_frequency_cm-1": -845, "most_imaginary_at": "Γ", "highest_frequency_cm-1": 1424, "optical_frequencies_at_gamma_cm-1": [-845, -103, -103, 10, 30, 38, 39, 39, 47, 47, 53, 53, 53, 65, 65, 68, 73, 74, 74, 76, 80, 83, 83, 88, 88, 88, 94, 94, 96, 96, 101, 101, 102, 117, 122, 122, 125, 127, 129, 131, 131, 133, 133, 143, 148, 148, 154, 157, 157, 159, 165, 165, 168, 177, 177, 206, 206, 216, 216, 217, 221, 225, 225, 246, 249, 251, 251, 292, 292, 318, 319, 319, 319, 358, 358, 366, 372, 372, 373, 373, 377, 377, 383, 383, 388, 390, 393, 393, 408, 408, 411, 412, 412, 416, 511, 513, 513, 533, 533, 550, 552, 552, 592, 664, 664, 778, 794, 794, 853, 853, 867, 931, 937, 952, 952, 981, 981, 985, 985, 985, 986, 1002, 1002, 1008, 1011, 1013, 1013, 1015, 1019, 1019, 1024, 1028, 1028, 1087, 1087, 1103, 1103, 1113, 1377, 1412, 1412], "frequencies_at_zone_boundary_cm-1": {"M": [-844, -191, -162, 17, 37, 38, 46, 47, 49, 49, 52, 53, 55, 59, 60, 62, 62, 64, 68, 72, 76, 80, 83, 83, 86, 87, 90, 92, 96, 96, 101, 104, 105, 105, 108, 109, 112, 113, 116, 118, 121, 122, 125, 127, 132, 138, 139, 144, 145, 147, 151, 154, 162, 162, 164, 167, 168, 177, 202, 207, 212, 214, 221, 221, 224, 229, 243, 248, 251, 252, 294, 300, 319, 319, 321, 322, 352, 355, 364, 371, 374, 375, 378, 380, 381, 382, 383, 384, 389, 392, 398, 408, 409, 412, 412, 412, 412, 505, 511, 513, 517, 519, 546, 548, 549, 598, 630, 646, 788, 793, 805, 853, 854, 874, 932, 938, 948, 951, 980, 982, 984, 985, 985, 989, 1006, 1007, 1010, 1011, 1011, 1015, 1018, 1021, 1022, 1025, 1033, 1045, 1046, 1066, 1100, 1104, 1116, 1378, 1407, 1409], "L": [-583, -573, -76, 40, 41, 47, 47, 49, 51, 53, 55, 59, 60, 61, 62, 63, 66, 67, 69, 71, 73, 77, 77, 78, 81, 87, 90, 96, 97, 98, 100, 102, 105, 106, 108, 108, 111, 112, 116, 117, 120, 122, 125, 129, 132, 136, 138, 142, 145, 148, 152, 154, 164, 164, 166, 167, 172, 176, 200, 206, 214, 215, 220, 223, 224, 230, 249, 249, 249, 256, 257, 298, 318, 319, 321, 326, 333, 361, 366, 369, 374, 376, 377, 380, 380, 382, 383, 384, 390, 390, 403, 404, 410, 411, 411, 412, 415, 416, 514, 514, 517, 536, 546, 548, 549, 596, 601, 692, 786, 798, 802, 844, 871, 871, 917, 922, 965, 966, 968, 981, 984, 985, 985, 991, 993, 1007, 1009, 1011, 1011, 1015, 1017, 1019, 1021, 1024, 1036, 1041, 1057, 1077, 1096, 1111, 1113, 1387, 1387, 1421], "A": [-221, -221, -58, 18, 19, 19, 24, 41, 41, 45, 45, 49, 49, 52, 52, 60, 60, 69, 69, 71, 71, 71, 80, 81, 81, 84, 86, 86, 90, 94, 96, 96, 99, 103, 103, 113, 113, 116, 123, 127, 127, 129, 129, 130, 139, 139, 140, 144, 150, 158, 158, 163, 163, 166, 166, 166, 187, 207, 207, 208, 210, 219, 219, 225, 228, 228, 250, 250, 252, 267, 267, 298, 318, 318, 320, 354, 354, 358, 372, 373, 374, 374, 375, 375, 380, 380, 386, 392, 392, 392, 407, 410, 410, 412, 412, 412, 477, 477, 512, 512, 516, 543, 546, 556, 556, 606, 606, 695, 790, 800, 800, 844, 868, 868, 924, 924, 967, 968, 968, 983, 985, 985, 985, 989, 989, 1007, 1010, 1010, 1013, 1016, 1016, 1020, 1021, 1021, 1038, 1081, 1081, 1093, 1102, 1110, 1110, 1391, 1391, 1424]}, "dispersion_cm-1": {"(ζ, 0, 0)": {"ζ = 0": [-845, -103, -82, 0, 0, 0, 10, 30, 38, 39, 40, 47, 47, 53, 53, 53, 65, "…", 1107, 1113, 1377, 1412, 1412], "ζ = 1/4*": [-844, -152, -130, 8, 21, 30, 40, 41, 44, 45, 48, 49, 55, 56, 59, "…", 1104, 1116, 1377, 1409, 1410], "ζ = 1/2": [-844, -191, -162, 17, 37, 38, 46, 47, 49, 49, 52, 53, 55, 59, 60, "…", 1104, 1116, 1378, 1407, 1409]}, "(ζ, ζ, 0)": {"ζ = 0": [-845, -103, -82, 0, 0, 0, 10, 30, 38, 39, 40, 47, 47, 53, 53, 53, 65, "…", 1107, 1113, 1377, 1412, 1412], "ζ = 1/3*": [-844, -181, -181, 14, 43, 43, 44, 46, 46, 50, 52, 52, 55, 59, 61, 61, 65, 68, 68, 77, 78, 78, "…", 1053, 1053, 1103, 1103, 1116, 1378, 1408, 1408], "ζ = 1/2": [-844, -191, -162, 17, 37, 38, 46, 47, 49, 49, 52, 53, 55, 59, 60, "…", 1104, 1116, 1378, 1407, 1409]}, "(0, 0, ζ)": {"ζ = 0": [-322, -103, -103, 0, 0, 0, 27, 30, 38, 39, 39, 47, 47, 53, 53, 53, 65, 65, 68, 73, 74, 74, 76, "…", 1087, 1087, 1103, 1103, 1113, 1382, 1412, 1412], "ζ = 1/4*": [-291, -155, -69, 10, 10, 26, 28, 31, 38, 44, 45, 47, 47, 52, 52, "…", 1106, 1112, 1385, 1401, 1420], "ζ = 1/2": [-221, -221, -58, 18, 19, 19, 24, 41, 41, 45, 45, 49, 49, 52, 52, 60, 60, 69, 69, 71, 71, 71, 80, 81, 81, "…", 1093, 1102, 1110, 1110, 1391, 1391, 1424]}}, "density_of_states": {"bin_width_cm-1": 100, "percent_of_modes": [20, 19, 9, 13, 5, 6, 1, 1, 3, 7, 10, 2, 0, 1, 1], "percent_imaginary": 2.1}, "mean_frequency_cm-1": null, "zero_point_energy_meV_per_atom": null, "vibrational_entropy_J_per_K_mol_atoms": null, "isochoric_heat_capacity_J_per_K_mol_atoms": null}, "ground_state": {"method": "r²SCAN", "program": "our DFT code", "energy_above_hull_meV_per_atom": 13, "magnetic_order": "none"}, "notes_on_the_results": {"notes": ["There are imaginary modes at 4 of the 4 wavevectors that were calculated. The lowest calculated mode is 845i cm⁻¹ at Γ. It has 82% of its kinetic energy on H and 14% on O, and moves the atoms mostly along c. H moves furthest. So the crystal would distort at 0 K, unless zero-point motion prevents it. Heat can make such a structure stable, which harmonic phonons can't show.", "The optical frequencies at Γ are without the shift of the longitudinal modes, which takes none above the highest.", "The sums over the modes don't count as values, since they need every mode to be real. With every imaginary mode, which is 2.1% of all, taken as a real one of the same size, the sums over the zone give a mean frequency of 430 cm⁻¹, a zero-point energy of 80.0 meV per atom, and at 298 K an entropy of 23.4 and a heat capacity of 17.5 J/(K·mol of atoms). The lowest gap in the spectrum runs from 231 to 243 cm⁻¹.", "The remaining notes are on the crystal's structure and ground state.", "Another structure of this formula, a measured one (COD 2014585) in space group P3_1, lies 5 meV per atom below the crystal."]}, "run_times": {"this_property": ["Our DFT code, r²SCAN single point (48 atoms, 24 k-points): 53 s on 4 vCPUs (Intel Xeon).", "Our DFT code, r²SCAN single point, 223 runs: from 15 s (48 atoms, 24 k-points) to 2.4 min (96 atoms, 12 k-points) on 16 vCPUs, summing to 3.8 h.", "Our DFT code, r²SCAN DFPT permittivity and Born charges with their ground state (48 atoms, 18 k-points, further k-points of its own for the field's response): 31 s on 16 vCPUs (AMD EPYC).", "phonopy, phonon spectrum and thermal properties from given force constants (48 atoms): 33 s on 4 vCPUs (Intel Xeon).", "phonopy, phonon density of states from given force constants (48 atoms): 5 s on 4 vCPUs (Intel Xeon).", "phonopy, phonon dispersion from given force constants (48 atoms): 3 s on 4 vCPUs (Intel Xeon).", "Together these used 61 vCPU-hours."]}}